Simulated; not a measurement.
{"formula": "RbNaMnI4", "space_group": "P2_1/m", "property": "magnetic ground state among collinear orders", "method": {"name": "r²SCAN+U+rVV10 (U = 1.7 eV on Mn)", "program": "dft", "known_error": "On oxides and halides with a U in our tests, it told rightly whether a magnet has a net moment or is an antiferromagnet in 158 of 184, missed measured ordered moments by 0.3 μB on average, and gave an order to 10 of 11 that really have none. Its competing phases and elements may have used any of our builds. Put on one zero, their energies agreed within 0.13 meV per atom in nine of ten, but about one magnetic run in fifty ended in another state."}, "notes": ["The moments are spins alone, and a site's is that within a sphere whose radius is about 0.4 of its atom's shortest bond.", "The values with spin–orbit coupling rest on a further run, with no atom moved and the spins started along c. All the others leave it out.", "In our tests on five chlorides and bromides, the gap in r²SCAN with a U was up to 1.5 eV too narrow.", "With spin–orbit coupling a gap in r²SCAN+U+rVV10 is usually too narrow, so it needn't be nearer the real one than the gap without."], "caution": "Some of these results are doubtful; see the notes after them.", "structure": {"cell": {"a": 7.52, "b": 8.08, "c": 9.642, "beta": 107.21}, "sites": [["Rb", "2e", 0.2195, 0.25, 0.0524], ["Na", "2e", 0.2281, 0.25, 0.5608], ["Mn", "2e", 0.774, 0.25, 0.6758], ["I", "2e", 0.5403, 0.25, 0.4054], ["I", "2e", 0.5907, 0.25, 0.8778], ["I", "4f", 0.0194, 0.5064, 0.7238]], "relaxed_in": "r²SCAN+U+rVV10 (U = 1.7 eV on Mn)", "starting_structure": "a calculated one from the Alexandria database"}, "values": {"magnetic_order": "antiferromagnetic", "kind_of_order_is_decided_in_this_method": true, "net_moment_μB_per_formula_unit": 0.0, "site_moments_μB": {"Mn": [4.48, -4.48]}, "with_spin_orbit": {"sizes_of_spin_moments_μB": {"Mn": 4.48}}, "without_it_on_the_same_k_points": {"sizes_of_spin_moments_μB": {"Mn": 4.48}}, "list_of_orders": [{"order": "the ground state's order (spins opposed in all of the Mn–Mn pairs at 6.04 Å, none at 6.80 Å and all at 7.38 Å)", "energy_meV_per_magnetic_atom": -1.1}, {"order": "spins opposed in half of the Mn–Mn pairs at 6.04 Å, half at 6.80 Å and half at 7.38 Å", "energy_meV_per_magnetic_atom": -1.1}, {"order": "spins opposed in all of the Mn–Mn pairs at 6.04 Å, all at 6.80 Å and all at 7.38 Å", "energy_meV_per_magnetic_atom": -0.7}, {"order": "spins opposed in all of the Mn–Mn pairs at 6.04 Å, none at 6.80 Å and none at 7.38 Å", "energy_meV_per_magnetic_atom": -0.7}, {"order": "parallel spins", "energy_meV_per_magnetic_atom": 0}]}, "ground_state": {"method": "r²SCAN+U+rVV10", "program": "dft", "energy_above_hull_meV_per_atom": 34}, "notes_on_the_results": {"notes": ["By their coarse meshes of k-points, the list's energies can be several meV off.", "Spins are opposed in all of the Mn–Mn pairs at 6.04 Å and in none at 6.80 Å. The spins form alternating (101) layers, 5.0 Å apart. With its spins parallel, the net moment is 5.00 μB per formula unit, which counts the spin outside the spheres too.", "This is the lowest state found from nine collinear starts. The list's distances and energies, per Mn, are from rougher runs with fewer k-points, on the structure relaxed from parallel spins. With the full k-points, and relaxed only where that promised a gain, this state lies 1.0 meV per Mn below parallel spins. Relaxing this order promised next to no gain, so its structure is the one to which the parallel start relaxed. The list leaves out further states, from −0.5 up.", "The ground state's band edges weren't searched for again with spin–orbit coupling, so its gap with that may be too wide."]}}